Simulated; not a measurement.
{"formula": "ZrMo2O8", "space_group": "Pmn2_1", "property": "vacancy", "of": {"defect": "O vacancy", "site": ["O", "2a", 0, 0.7238, 0.7929], "charge": 0}, "method": {"name": "r²SCAN supercell, relaxed in a fixed cell", "program": "dft", "known_error": "In 25 pure metals the vacancy's energy was 0.3 eV from the measured one on average and up to 1.1 eV off, and O's in twelve oxides 0.8 eV and up to 1.9; no alloy or metallic compound was checked, and of magnetic compounds only two oxides, whose O vacancies were 0.3 and 0.9 eV too high."}, "notes": ["It is in a supercell of 88 atoms that repeats every 11.8 Å.", "In the compound the chemical potential of O is at most its element's, and wherever it is lower, the vacancy costs less by as much.", "Only the neutral defect was calculated, though in a crystal with a gap a charged one may cost less.", "An element's sites are numbered in the order in which the structure lists them.", "The remaining notes are on the crystal's structure and ground state.", "A real form can lie above another if it is made at high pressure or temperature. DFT can also misrank two forms, as r²SCAN puts rutile above anatase, and hcp Co above bcc.", "In a wide-gap oxide of Ti, V, Nb, Ta, Mo or W, the gap in r²SCAN is typically 0 to 15% below the measured edge of absorption, by our tests."], "caution": "The crystal's structure or ground state is in some doubt; see the notes after the results.", "structure": {"cell": {"a": 5.908, "b": 7.342, "c": 9.194}, "sites": [["Zr", "2a", 0, 0.2389, 0], ["Mo", "2a", 0, 0.078, 0.4012], ["Mo", "2a", 0, 0.5459, 0.676], ["O", "2a", 0, 0.1268, 0.2119], ["O", "2a", 0, 0.2756, 0.4991], ["O", "2a", 0, 0.3494, 0.7951], ["O", "2a", 0, 0.7238, 0.7929], ["O", "4b", 0.2433, 0.9453, 0.447], ["O", "4b", 0.2455, 0.4196, 0.0725]], "relaxed_in": "r²SCAN", "starting_structure": "a calculated one from the Materials Project"}, "values": {"formation_energy_with_its_atom_put_in_its_element_eV": 3.62, "the_same_with_no_atom_moved_eV": 5.09, "element_as": "O₂ molecules", "change_of_net_moment_muB": 2.0}, "ground_state": {"method": "r²SCAN", "program": "dft", "energy_above_hull_meV_per_atom": 8, "magnetic_order": "none"}, "notes_on_the_results": {"notes": ["Of the sites that DFT relaxed, the cheapest is O4.", "Relaxing moves the nearest atom, Mo, by 0.77 Å outwards. The only distance that shortens by 0.4 Å or more, to under 3.6 Å, is Mo–O, from 2.57 to 1.85 Å.", "The crystal's gap in r²SCAN is 3.62 eV, and the vacancy leaves 2.0 electrons in it, about 3.0 eV above the valence band.", "A learned potential (PET-OMat) gave DFT its first guesses, and found no other low minimum by pushing the atoms around this vacancy. From the undistorted crystal, DFT reached the same energy. Also relaxed: O6 from the undistorted crystal, whose vacancy moves to a neighbouring O4 site, 0.19 eV higher. O3 doesn't count, since on relaxing a neighbour moves into the vacancy. Further sites were relaxed only with that potential, which puts O2, O5 and O1 higher, though it can misrank them.", "The remaining notes are on the crystal's structure and ground state.", "The crystal lies 8 meV per atom above another structure of this formula, a measured one (COD 1540280) in space group C2/c."]}, "run_times": {"this_property": ["The learned potential PET-OMat, relaxations of a supercell with a vacancy (87 atoms, 6 defect positions): 3.0 min on 16 vCPUs (Intel Xeon).", "r²SCAN relaxation in a fixed cell, 15 runs (4 k-points): from 29 s (88 atoms, 7 steps) to 5.6 min (87 atoms, spin-polarised, 16 steps) on 16 vCPUs (AMD EPYC), summing to 29 min.", "r²SCAN single point, 28 runs (87 atoms, spin-polarised): from 20 s (4 k-points) to 1.8 min (16 k-points) on 16 vCPUs (AMD EPYC), summing to 19 min.", "r²SCAN single point, 2 runs (22 atoms): 13 s (16 k-points) and 29 s (64 k-points) on 4 vCPUs (AMD EPYC).", "Together these used 14 vCPU-hours.", "Its runs, timed or not, include those on the perfect crystal, but not any shared ones behind its element's energy."]}}